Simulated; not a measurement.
{"formula": "Ba3Ho2Cu2PtO10", "space_group": "C2/m", "property": "phonon spectrum", "method": {"name": "harmonic phonons by finite displacements in r²SCAN", "program": "Our DFT code for the forces and phonopy 4.13 for the interpolation, with our own scripts for the force constants and sums", "known_error": "In our tests of r²SCAN on magnetic insulators, mostly with a U, the highest optical frequency at Γ, without any longitudinal shift, was typically 1% from the measured one and at worst 35% (17 crystals), and the entropy, which lacks the spins' part, up to 22% too low (4)."}, "notes": ["The force constants are from frozen waves at 6 distinct wavevectors, on a superlattice that is at least 11 Å across.", "The LO–TO splitting is from Born charges and ε∞ found by perturbation theory in our DFT code with PBEsol+U, on the crystal as relaxed in PBEsol+U, with a U of 7 eV on Cu, so the longitudinal modes and the highest frequency are less sure than the rest.", "The optical frequencies at Γ are without the shift of the longitudinal modes.", "The sums over the modes are given whether or not the crystal survives to each temperature, and leave out anharmonicity, thermal expansion and the spins' part.", "The sums also lack the part of the 4f electrons that are held in the core.", "An instability between the calculated wavevectors could be missed, as could a weak one to a uniform strain.", "The Debye temperature is that of a Debye spectrum with the same mean frequency, and can lie far from the usual one, which rests on the sound waves.", "The dispersion's lines are in the reciprocal axes of the conventional cell, and run from Γ up to the wave that doubles the primitive cell. A point with * is interpolated, which is least sure for the lowest branches, and can make a real mode imaginary. At ζ = 0 the longitudinal modes have their shift for that direction.", "Wavevectors q are in the reciprocal axes of the conventional cell.", "Our tests of these vibrations against measurement had no crystal with a partly filled 4f shell in the core.", "The values leave out spin–orbit coupling.", "The remaining notes are on the crystal's structure and ground state.", "Ho is calculated as trivalent, with its 4f electrons held in the core, so their moment and levels are left out. Its PAW file is pslibrary's, regenerated with an added f projector that was set by agreement with VASP.", "The ground state's values with spin–orbit coupling are our DFT code's without it, plus the changes that VASP finds in r²SCAN, since our DFT code can't add it with our PAW files that hold 4f electrons in the core.", "r²SCAN can choose the wrong magnetic order, or give one to a crystal that really has none."], "caution": "The crystal's structure or ground state is in some doubt; see the notes after the results.", "values": {"has_imaginary_modes": false, "highest_frequency_cm-1": 653, "optical_frequencies_at_gamma_cm-1": [67, 75, 85, 92, 100, 111, 114, 118, 126, 130, 130, 139, 143, 149, 153, 166, 166, 174, 180, 187, 213, 217, 241, 264, 273, 274, 276, 280, 284, 304, 305, 307, 337, 347, 348, 362, 398, 413, 433, 442, 457, 458, 506, 533, 560, 569, 579, 604, 605, 615, 636], "highest_longitudinal_frequency_at_gamma_cm-1": 641, "frequencies_at_zone_boundary_cm-1": {"q = (1, 0, 1/2)": [53, 62, 66, 76, 83, 88, 94, 97, 102, 107, 109, 122, 130, 137, 140, 144, 154, 157, 162, 166, 175, 175, 191, 206, 220, 229, 255, 257, 267, 274, 295, 301, 302, 308, 330, 339, 343, 371, 384, 389, 409, 419, 454, 454, 456, 507, 542, 575, 584, 603, 612, 615, 627, 647], "q = (0, 0, 1/2)": [54, 55, 57, 63, 66, 82, 97, 104, 112, 114, 116, 124, 127, 130, 136, 140, 158, 160, 162, 172, 174, 174, 178, 227, 228, 237, 247, 261, 273, 274, 281, 290, 308, 317, 318, 346, 350, 370, 372, 394, 415, 448, 451, 456, 477, 508, 542, 574, 575, 597, 607, 609, 615, 635], "q = (1, 0, 0)": [55, 60, 64, 65, 91, 94, 100, 105, 105, 106, 120, 122, 124, 131, 139, 142, 151, 159, 161, 162, 166, 184, 188, 217, 227, 230, 259, 260, 273, 277, 280, 286, 288, 313, 317, 334, 351, 371, 389, 394, 416, 437, 445, 455, 456, 508, 533, 556, 578, 600, 613, 621, 624, 653], "q = (1/2, 1/2, 0)": [58, 60, 72, 80, 86, 89, 93, 97, 102, 115, 126, 126, 128, 140, 143, 144, 155, 164, 166, 175, 177, 178, 190, 216, 241, 258, 265, 266, 275, 284, 290, 299, 310, 314, 350, 361, 363, 370, 374, 384, 391, 407, 415, 436, 540, 550, 554, 572, 576, 578, 580, 609, 614, 639], "q = (1/2, 1/2, 1/2)": [59, 71, 77, 84, 88, 94, 96, 100, 104, 104, 107, 117, 130, 133, 149, 154, 158, 159, 162, 170, 174, 186, 193, 219, 231, 253, 258, 267, 278, 285, 290, 305, 313, 343, 349, 356, 368, 370, 374, 385, 390, 403, 405, 434, 537, 546, 553, 554, 568, 583, 597, 600, 606, 637]}, "dispersion_cm-1": {"(ζ, 0, 0)": {"ζ = 0": [0, 0, 0, 67, 76, 85, 92, 100, 111, 114, 118, 126, 131, 138, 139, 143, 151, 153, 166, 174, 179, 187, 193, 213, 217, 241, 265, 273, 274, 276, 280, 284, 304, 305, 312, 337, 347, 362, 382, 398, 429, 433, 442, 457, 458, 506, 533, 560, 579, 604, 605, 615, 636, 639], "ζ = 1/2*": [34, 38, 63, 75, 81, 85, 91, 96, 106, 111, 116, 123, 129, 137, 141, 146, 150, 152, 161, 166, 180, 186, 191, 211, 222, 238, 263, 263, 275, 276, 281, 292, 293, 307, 313, 336, 350, 366, 388, 398, 415, 437, 444, 457, 457, 507, 533, 558, 579, 601, 610, 617, 626, 650], "ζ = 1": [55, 60, 64, 65, 91, 94, 100, 105, 105, 106, 120, 122, 124, 131, 139, 142, 151, 159, 161, 162, 166, 184, 188, 217, 227, 230, 259, 260, 273, 277, 280, 286, 288, 313, 317, 334, 351, 371, 389, 394, 416, 437, 445, 455, 456, 508, 533, 556, 578, 600, 613, 621, 624, 653]}, "(0, ζ, 0)": {"ζ = 0": [0, 0, 0, 67, 75, 87, 92, 100, 114, 118, 118, 126, 130, 139, 143, 145, 149, 153, 166, 166, 174, 180, 204, 213, 217, 241, 264, 274, 274, 276, 284, 284, 304, 307, 323, 340, 347, 348, 362, 398, 413, 433, 442, 457, 493, 506, 560, 569, 579, 595, 604, 605, 615, 636], "ζ = 1/2*": [58, 61, 65, 72, 83, 94, 99, 102, 110, 113, 120, 123, 124, 139, 149, 150, 153, 162, 165, 174, 177, 181, 189, 217, 239, 259, 260, 272, 272, 288, 288, 300, 304, 316, 346, 364, 366, 371, 374, 383, 393, 403, 416, 435, 542, 550, 553, 572, 574, 580, 588, 596, 617, 641], "ζ = 1": [55, 60, 64, 65, 91, 94, 100, 105, 105, 106, 120, 122, 124, 131, 139, 142, 151, 159, 161, 162, 166, 184, 188, 217, 227, 230, 259, 260, 273, 277, 280, 286, 288, 313, 317, 334, 351, 371, 389, 394, 416, 437, 445, 455, 456, 508, 533, 556, 578, 600, 613, 621, 624, 653]}, "(0, 0, ζ)": {"ζ = 0": [0, 0, 0, 67, 85, 87, 100, 101, 111, 114, 118, 126, 130, 131, 139, 143, 149, 153, 166, 170, 174, 187, 187, 213, 217, 241, 264, 273, 274, 276, 280, 284, 304, 305, 337, 342, 347, 362, 364, 407, 433, 436, 442, 458, 468, 506, 533, 569, 579, 592, 604, 607, 615, 636], "ζ = 1/4*": [30, 32, 52, 65, 76, 82, 98, 99, 112, 115, 119, 125, 128, 132, 142, 148, 149, 151, 167, 173, 173, 176, 179, 220, 223, 240, 258, 262, 271, 278, 280, 297, 298, 307, 332, 344, 348, 364, 370, 399, 421, 443, 449, 457, 472, 507, 537, 571, 577, 597, 602, 608, 615, 636], "ζ = 1/2": [54, 55, 57, 63, 66, 82, 97, 104, 112, 114, 116, 124, 127, 130, 136, 140, 158, 160, 162, 172, 174, 174, 178, 227, 228, 237, 247, 261, 273, 274, 281, 290, 308, 317, 318, 346, 350, 370, 372, 394, 415, 448, 451, 456, 477, 508, 542, 574, 575, 597, 607, 609, 615, 635]}}, "density_of_states": {"bin_width_cm-1": 40, "percent_of_modes": [0, 7, 13, 12, 10, 4, 8, 8, 5, 7, 5, 2, 1, 4, 6, 6, 1]}, "mean_frequency_cm-1": 286, "mean_frequency_by_element_cm-1": {"Ba": 105, "Ho": 141, "Cu": 212, "Pt": 199, "O": 393}, "debye_temperature_of_the_mean_frequency_K": 549, "widest_gap_cm-1": 0, "zero_point_energy_meV_per_atom": 53.2, "vibrational_free_energy_meV_per_atom": {"50 K": 53, "100 K": 50, "200 K": 38, "298 K": 16, "600 K": -88, "1000 K": -283}, "vibrational_entropy_J_per_K_mol_atoms": {"50 K": 2.2, "100 K": 7.3, "200 K": 17.0, "298 K": 24.7, "600 K": 40.4, "1000 K": 52.7}, "isochoric_heat_capacity_J_per_K_mol_atoms": {"50 K": 4.6, "100 K": 10.5, "200 K": 17.5, "298 K": 20.7, "600 K": 23.7, "1000 K": 24.5}, "isochoric_specific_heat_at_298_K_J_per_g_K": 0.304, "mean_on_site_force_constant_N_per_m": {"Ba": 106, "Ho": 234, "Cu": 203, "Pt": 713, "O": 166}, "rms_displacement_along_one_axis_at_298_K_Å": {"Ba": 0.086, "Ho": 0.065, "Cu": 0.072, "Pt": 0.056, "O": 0.086}, "rms_displacement_along_one_axis_at_0_K_Å": {"Ba": 0.037, "Ho": 0.03, "Cu": 0.039, "Pt": 0.026, "O": 0.058}, "rms_displacement_by_axis_at_298_K_Å": {"Ba": {"a": 0.074, "b": 0.08, "c": 0.099}, "Ho": {"a": 0.065, "b": 0.064, "c": 0.064}, "Cu": {"a": 0.069, "b": 0.07, "c": 0.072}, "Pt": {"a": 0.056, "b": 0.059, "c": 0.053}, "O": {"a": 0.083, "b": 0.086, "c": 0.085}}}, "structure": {"cell": {"a": 12.441, "b": 5.807, "c": 7.375, "beta": 105.6}, "sites": [["Ba", "2a", 0, 0, 0], ["Ba", "4i", 0.1525, 0, 0.538], ["Ho", "4i", 0.311, 0, 0.1259], ["Cu", "4i", 0.4101, 0, 0.7995], ["Pt", "2d", 0, 0.5, 0.5], ["O", "4i", 0.333, 0, 0.4508], ["O", "8j", 0.0179, 0.2806, 0.7198], ["O", "8j", 0.1836, 0.2712, 0.1269]], "relaxed_in": "r²SCAN", "starting_structure": "a calculated one from the Materials Project"}, "ground_state": {"method": "r²SCAN", "program": "our DFT code", "energy_above_hull_meV_per_atom": 0, "magnetic_order_without_4f_moments": "antiferromagnetic"}, "notes_on_the_results": {"notes": ["The zone's boundary is listed only where a wave doubles the cell. The softest mode there has 48% of its kinetic energy on Ba, 28% on Ho, 13% on Pt and 10% on O. Ba moves furthest.", "The spectrum has no gap wider than 6 cm⁻¹.", "The forces are those of its calculated antiferromagnetic order at 0 K.", "The remaining notes are on the crystal's structure and ground state.", "Without a U, the gap in r²SCAN of a compound with moments on an open d shell can be several times too narrow."]}, "run_times": {"this_property": ["Our DFT code, r²SCAN single point, 147 runs (spin-polarised): from 22 s (18 atoms, 120 k-points) to 2.3 min (36 atoms, 60 k-points) on 16 vCPUs, summing to 2.9 h.", "Our DFT code, PBEsol+U single point, 4 runs (18 atoms, spin-polarised): from 33 s to 45 s (both of those: 30 k-points, light settings) on 4 vCPUs, summing to 2.7 min.", "Our DFT code, PBEsol+U single point (18 atoms, 180 k-points, spin-polarised): 46 s on 16 vCPUs (AMD EPYC).", "Our DFT code, PBEsol+U search for the lowest filling of the orbitals, 2 runs (18 atoms, 15 k-points, spin-polarised, light settings): 20 to 22 s each on 4 vCPUs.", "Our DFT code, PBEsol+U relaxation (18 atoms, 36 k-points, spin-polarised, 8 steps): 88 s on 16 vCPUs (AMD EPYC).", "Our DFT code, PBEsol+U single point with band energies, 2 runs (18 atoms, 180 k-points, spin-polarised): 59 s (bands at 30 k-points) and 79 s (bands at 107 k-points) on 16 vCPUs (AMD EPYC).", "Our DFT code, PBEsol+U DFPT permittivity and Born charges with their ground state (18 atoms, 96 k-points, 384-point k-mesh for the field's response in a reduced basis, spin-polarised): 8.2 min on 16 vCPUs (AMD EPYC).", "phonopy, phonon spectrum and thermal properties from given force constants (18 atoms): 7 s on 4 vCPUs (AMD EPYC).", "phonopy, phonon density of states from given force constants (18 atoms): 4 s on 4 vCPUs (AMD EPYC).", "phonopy, phonon dispersion from given force constants (18 atoms): 2 s on 4 vCPUs (AMD EPYC).", "Together these used 50 vCPU-hours."]}}